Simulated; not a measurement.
{"formula": "PuNbO6", "space_group": "R-3", "property": "relaxed structure and formation energy", "method": {"name": "r²SCAN", "program": "dft", "known_error": "On compounds of Pa to Cm in our tests, with or without rVV10, it missed over 50 measured formation enthalpies by 0.07 to 0.08 eV per atom and 147 volumes by 2.2% on average."}, "notes": ["A learned potential took the relaxation's first steps, and DFT finished it. No distortion of lower symmetry was looked for, except any that an order of spins or orbitals brings, so the crystal may be unstable against one.", "The values with spin–orbit coupling rest on a further run, with no atom moved and the spins started along c. All the others leave it out. With Pa to Cm we haven't tested the coupling's effect on the formation energy against measurement, and it can differ much between functionals and between programs.", "The hull is built from a list of measured and predicted phases of these elements, in the same method. Most of those were relaxed by a learned potential and then loosely by DFT, which in a few left the potential's cell as it was.", "In our tests the cohesive energies of 22 transition metals missed by 0.4 eV per atom on average, and a compound carries its elements' errors in proportion.", "In our tests the cohesive energies of Th to Cm missed by up to 1 eV per atom.", "The density takes Pu's mass number as 244.", "Our list of phases has no other structure of this formula, so none was compared.", "A partly filled 5f shell has several states in r²SCAN, and a calculation can end in one that is up to 0.1 eV per atom above the lowest, with another gap and another ranking of the magnetic orders.", "The moments on plutonium are the spins alone, without the orbital moment, which opposes the spin and is usually as large or larger. The real moments on plutonium, and their order, may be quite different, or they may vanish.", "Plutonium has no stable isotope, so this crystal is radioactive.", "Its gap is called direct or indirect in the zone of the magnetic cell, which is twice as large as the crystal's primitive cell and folds its bands. r²SCAN puts the filled 5f levels of plutonium too high and the empty ones too low, so the real gap may be much wider than r²SCAN's, as it was by 1.5 to 2 eV in our tests of three dioxides.", "With spin–orbit coupling a gap in r²SCAN is usually too narrow, so it needn't be nearer the real one than the gap without.", "r²SCAN can choose the wrong magnetic order, or give one to a crystal that really has none."], "structure": {"cell": {"a": 5.387, "c": 13.715}, "sites": [["Pu", "3a", 0, 0, 0], ["Nb", "3b", 0, 0, 0.5], ["O", "18f", 0.0016, 0.4174, 0.2497]], "relaxed_in": "r²SCAN", "before_relaxation": {"source": "a calculated one from the Alexandria database", "space_group": "R-3", "cell": {"a": 5.605, "c": 13.891}, "sites": [["Pu", "3a", 0, 0, 0], ["Nb", "3b", 0, 0, 0.5], ["O", "18f", 0.0008, 0.4562, 0.2498]]}}, "values": {"formation_energy_eV_per_atom": -2.444, "energy_above_hull_meV_per_atom": 168, "cohesive_energy_eV_per_atom": 5.78, "band_gap_eV": 1.38, "gap_is_direct": false, "least_direct_gap_eV": 1.54, "density_g_per_cm3": 6.26, "volume_Å3_per_atom": 14.36, "magnetic_order": "antiferromagnetic", "kind_of_order_is_decided_in_this_method": true, "net_moment_μB_per_formula_unit": 0.0, "formation_energy_with_spin_orbit_eV_per_atom": -2.526, "band_gap_with_spin_orbit_eV": 1.22, "dimensions_of_bonding": 3, "is_polar": false, "nearest_neighbours_Å": {"Nb–O": 1.97, "Pu–O": 1.99}, "neighbours": {"Pu": "6 O at 1.99 Å [PuO₆ octahedron]", "Nb": "6 O at 1.97 Å [NbO₆ octahedron]", "O": "1 Nb at 1.97 Å and 1 Pu at 1.99 Å"}, "shortest_distances_of_other_pairs_Å": {"Pu–Nb": 3.86}, "lowest_mixture_of_other_formulas": [{"formula": "Nb2O5", "space_group": "C2/c", "share_of_atoms": 0.438, "formation_energy_eV_per_atom": -2.889, "structure_is_from": "the Materials Project"}, {"formula": "PuO2", "space_group": "Fm-3m", "share_of_atoms": 0.375, "formation_energy_eV_per_atom": -3.581, "structure_is_from": "the Materials Project"}, {"formula": "O2", "space_group": "C2/m", "share_of_atoms": 0.188, "formation_energy_eV_per_atom": -0.028, "structure_is_from": "the Materials Project"}], "energy_above_that_mixture_meV_per_atom": 168}, "notes_on_the_results": {"notes": ["Through its 6 O, Pu shares corners with 6 Nb. Through its 6 O, Nb shares corners with 6 Pu.", "The formation energy is relative to distorted δ-Pu (not its usual form, antiferromagnetic in r²SCAN, unlike the real metal), bcc Nb and O₂ molecules."]}, "run_times": {"relaxation_and_ground_state": ["The learned potential PET-OMat, first guess at the structure, which DFT may not use (8 atoms): 11 s on 4 vCPUs (AMD EPYC).", "r²SCAN single point, 8 runs: from 5 s (8 atoms, 98 k-points, light settings) to 41 s (8 atoms, 400 k-points, spin-polarised) on 4 vCPUs (Intel Xeon), summing to 2.6 min.", "r²SCAN single point, 7 runs (spin-polarised): from 5 s (16 atoms, 49 k-points, light settings) to 37 s (16 atoms, 200 k-points) on 16 vCPUs, summing to 1.8 min.", "r²SCAN relaxation (8 atoms, 4×4×4 k-mesh, spin-polarised, 9 steps): 90 s on 4 vCPUs (Intel Xeon).", "r²SCAN single point with band energies, 4 runs (16 atoms, spin-polarised): from 38 s (32 k-points, bands at 14 k-points) to 1.7 min (200 k-points, bands at 133 k-points) on 16 vCPUs (Intel Xeon), summing to 5.1 min.", "r²SCAN+SOC single point with band energies, 2 runs (16 atoms, 32 k-points): 2.3 min (bands at 14 k-points) and 11 min (with a search for the band edges over many further k-points) on 16 vCPUs (Intel Xeon).", "Together these used 5.7 vCPU-hours."]}}